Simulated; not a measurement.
{"formula": "InAs", "space_group": "P6_3mc", "property": "point defect", "of": {"defect": "C on As's site"}, "method": {"name": "r²SCAN+rVV10 supercell at one k-point, searched from several starting structures in PBEsol, corrected for its size, and set against HSE06's band edges", "program": "VASP 6.6.1, with our DFT code for the band edges and the permittivity, and pydefect 0.10.1 for the correction", "known_error": "Twenty-four acceptors' levels were 0.26 eV from measured ones on average, and mostly too deep; formation energies were 0.5 eV off for Schottky and Frenkel pairs, nearly all in halides, and a like calculation of neutral oxygen vacancies was 0.8 eV off."}, "notes": ["Charges from +1 to −1 were calculated, in a supercell of 48 atoms whose images lie 11.1 Å apart. There, at one mean-value k-point, away from Γ, VASP relaxed eight defect structures with PBEsol, and then, with r²SCAN+rVV10, the best at each charge that the defect held. A relaxation stops, often at its first step in the second functional, once it is predicted to gain under 4 meV more in the first or 8 meV in the second, and that gain is counted. One that runs out of steps may have up to 50 meV left. The size correction (after Kumagai and Oba) uses a static permittivity of 13.1 to 14.5 by axis, from our DFT code's perturbation theory with r²SCAN. That functional gives this crystal a direct gap of only 0.21 eV, so the permittivity is a rough one, from a coarse k-mesh that avoids the points of high symmetry.", "Only the nearest neighbours are listed, so longer bonds may be left out."], "caution": "Some of these results are doubtful; see the notes after them.", "structure": {"cell": {"a": 4.291, "c": 7.054}, "sites": [["In", "2b", "1/3", "2/3", 0], ["As", "2b", "1/3", "2/3", 0.3743]], "relaxed_in": "r²SCAN+rVV10", "starting_structure": "a calculated one from the Open Quantum Materials Database"}, "values": {"host_band_gap_eV": 0.47, "stable_charges": [0, -1], "transition_levels": [{"charges": "0/-1", "above_valence_band_eV": 0.04, "below_conduction_band_eV": 0.43, "kind": "shallow acceptor"}], "formation_energy_with_fermi_level_at_valence_band_top_eV": {"0": 2.81, "-1": 2.86}, "formation_energy_with_fermi_level_in_mid_gap_eV": 2.62, "growth_for_these_energies": {"favours_the_defect": "most", "chemical_potentials_from_elements_at_0_K_eV": {"C": 0.0, "As": -0.71}, "in_equilibrium_with": ["elemental C", "elemental In"]}}, "ground_state": {"method": "r²SCAN+rVV10", "program": "our DFT code", "energy_above_hull_meV_per_atom": 7, "magnetic_order": "none"}, "notes_on_the_results": {"notes": ["Aligned by the mean electrostatic potential, HSE06's valence-band top lies 0.14 eV below r²SCAN+rVV10's, and its conduction-band bottom 0.15 eV above r²SCAN+rVV10's, whose gap is 0.18 eV with the supercell's settings. Unless it is said below, a deep level stays put while those edges move, so its depth changes by that edge's shift.", "The level (0/−1) is shallow: no deeper state of its hole was found by a search that began in PBEsol, and a hydrogen-like model with a calculated band mass of 0.57 free-electron masses binds it by roughly 0.042 eV.", "At a charge of −1, it has 4 In at 2.24 Å, where As had 4 In at 2.63 Å.", "With the Fermi level at the valence-band top, the formation energy is 4.88 eV at a charge of +1. By these runs that charge is never stable, and in a larger cell the defect may not keep it.", "The remaining notes are on the crystal's structure and ground state.", "The crystal lies 7 meV per atom above another structure of this formula, a measured one (COD 1537448) in space group F-43m.", "In r²SCAN+rVV10, a gap as narrow as this crystal's is often half the real one, or less."]}, "run_times": {"this_property": ["Our DFT code, r²SCAN single point, 2 runs (4 atoms): 6 s (108 k-points) and 10 s (486 k-points) on 4 vCPUs (Intel Xeon).", "Our DFT code, r²SCAN single point with band energies, 3 runs (4 atoms): from 6 s (245 k-points, bands at 3 k-points) to 14 s (245 k-points, bands at 112 k-points) on 4 vCPUs, summing to 28 s.", "Our DFT code, HSE06 single point (4 atoms, 196 k-points): 16 s on 16 vCPUs (AMD EPYC).", "Our DFT code, HSE06 single point with band energies (4 atoms, 196 k-points, bands at 3 k-points): 43 s on 16 vCPUs (AMD EPYC).", "Our DFT code, r²SCAN DFPT permittivity and Born charges with their ground state (4 atoms, 75 k-points): 95 s on 4 vCPUs (AMD EPYC).", "Our DFT code, r²SCAN DFPT Γ-point phonons with their ground state (4 atoms, 75 k-points): 3.8 min on 4 vCPUs (AMD EPYC).", "pydefect, finite-size charge corrections, 7 runs: 2 s each on 4 vCPUs (Intel Xeon), summing to 14 s.", "Its runs, timed or not, include those on the perfect crystal, and any on an element, but not those behind its hull of competing phases."]}}